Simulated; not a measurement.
{"formula": "HgCd3S4", "space_group": "P-43m", "property": "point defect", "of": {"defect": "S on Cd's site"}, "method": {"name": "r²SCAN+rVV10 supercell at one k-point, searched from several starting structures in PBEsol, corrected for its size, and set against HSE06's band edges", "program": "VASP 6.6.1, with our DFT code for the band edges and the permittivity, and pydefect 0.10.1 for the correction", "known_error": "This sort of defect wasn't checked systematically, but donors' levels deeper than 0.1 eV were 0.4 eV from measured ones on average, and anion vacancies' 0.6 eV; formation energies were 0.5 eV off for Schottky and Frenkel pairs, nearly all in halides, and a like calculation of neutral oxygen vacancies was 0.8 eV off."}, "notes": ["Charges from +4 to −2 were calculated, in a supercell of 48 atoms whose images lie 10.2 Å apart. There, at one mean-value k-point, away from Γ, VASP relaxed 25 defect structures with PBEsol, and then, with r²SCAN+rVV10, the best at each charge that the defect held. A relaxation stops, often at its first step in the second functional, once it is predicted to gain under 4 meV more in the first or 8 meV in the second, and that gain is counted. One that runs out of steps may have up to 50 meV left. The size correction (after Kumagai and Oba) uses a static permittivity of 11.4.", "The remaining notes are on the crystal's structure and ground state.", "Without spin–orbit coupling, a narrow gap in r²SCAN+rVV10 of a compound of Sb, Te, Hg or Tl can be too wide as well as too narrow."], "caution": "Some of these results are doubtful; see the notes after them.", "values": {"host_band_gap_eV": 1.66, "stable_charges": [2, 1, 0, -2], "further_charges_may_be_stable": true, "transition_levels": [{"charges": "+2/+1", "above_valence_band_eV": 0.19, "below_conduction_band_eV": 1.47}, {"charges": "+1/0", "above_valence_band_eV": 0.78, "below_conduction_band_eV": 0.88}, {"charges": "0/-2", "above_valence_band_eV": 1.5, "below_conduction_band_eV": 0.17}], "formation_energy_with_fermi_level_at_valence_band_top_eV": {"+4": 1.81, "+3": 1.22, "+2": 1.02, "+1": 1.21, "0": 1.99, "-1": 3.5, "-2": 4.99}, "formation_energy_with_fermi_level_in_mid_gap_eV": 1.99, "growth_for_these_energies": {"favours_the_defect": "most", "chemical_potentials_from_elements_at_0_K_eV": {"S": 0.0, "Cd": -1.57}, "in_equilibrium_with": ["the phases into which the crystal would decompose, in its place", "elemental S", "solid CdS from the Materials Project"]}, "opposite_growth": {"chemical_potentials_from_elements_at_0_K_eV": {"S": -0.48, "Cd": -1.09}, "in_equilibrium_with": ["the phases into which the crystal would decompose, in its place", "elemental Hg", "solid CdS from the Materials Project", "solid HgS from the Materials Project"], "adds_to_formation_energy_eV": 0.97}, "unpaired_electrons": {"+2": 0, "+1": 1, "0": 0, "-2": 0}, "capture_of_a_carrier": {"charge_before": 1, "captures": "electron", "zero_phonon_line_eV": 0.88, "relaxation_energy_eV": 0.45, "mean_phonon_energy_meV": 22, "huang_rhys_factor": null, "classical_barrier_to_nonradiative_capture_eV": 0.11, "emission_peak_if_radiative_eV": 0.44, "emission_width_at_300_K_eV": 0.37}}, "structure": {"cell": {"a": 5.861}, "sites": [["Hg", "1a", 0, 0, 0], ["Cd", "3c", 0, 0.5, 0.5], ["S", "4e", 0.2518, 0.2518, 0.2518]], "relaxed_in": "r²SCAN+rVV10", "starting_structure": "a calculated one from the Alexandria database"}, "ground_state": {"method": "r²SCAN+rVV10", "program": "our DFT code", "energy_above_hull_meV_per_atom": 15, "magnetic_order": "none"}, "notes_on_the_results": {"notes": ["Aligned by the mean electrostatic potential, HSE06's valence-band top lies 0.36 eV below r²SCAN+rVV10's, and its conduction-band bottom 0.28 eV above r²SCAN+rVV10's, whose gap is 1.03 eV with the supercell's settings. These values leave out spin–orbit coupling, which hardly changes the ground state's gap. Unless it is said below, a deep level stays put while those edges move, so its depth changes by that edge's shift.", "The level (0/−2) takes more than one electron at once, but there the charge −1 lies 0.01 eV higher, so near that a negative U isn't shown.", "At a charge of +2, it has 2 S at 2.05 Å, where Cd had 4 S at 2.53 Å (of which 2 S are now 2.73 to 2.79 Å away), and lies 0.3 Å off the site. At a charge of +1, with one unpaired electron and 39% of the atoms' spin on one S, it has 2 S at 2.06 Å, where Cd had 4 S at 2.53 Å (of which 2 S are now 2.94 Å away), and lies 0.6 Å off the site. At a charge of 0, it has 2 S at 2.10 to 2.16 Å, where Cd had 4 S at 2.53 Å (of which 2 S are now 2.87 to 3.27 Å away), and lies 0.9 Å off the site. At a charge of −2, it has 1 S at 2.16 Å and 1 Cd at 2.58 Å, where Cd had 4 S at 2.53 Å (of which 3 S are now 3.05 to 3.66 Å away), and lies 1.9 Å off the site, and one S atom has moved 1.3 Å away from the defect's site.", "At a charge of +4 it or the atoms near it can rearrange, but the best such structure that was found misses being stable by 0.79 eV where it comes nearest: it has 4 S at 2.04 to 2.07 Å, where Cd had 4 S at 2.53 Å.", "These energies put the crystal 15 meV per atom above its competing phases of other formulas, which is within the functional's error, so it is taken as level with them, which narrows the chemical potentials' range or fixes them.", "At a charge of +1 the defect can capture an electron from the conduction-band bottom, which frees 0.88 eV. The atoms then move, by 8.7 amu^½ Å in mass-weighted distance, and give 0.45 eV to phonons, so the emission peaks at 0.44 eV. Of that relaxation, 0.13 eV is the correction for the cell's size, mostly for the ions' polarisation beyond it. The motion and its forces are only those within the cell. By the forces that set off that motion, the phonons' mean energy is 22 meV, and so the Huang–Rhys factor is 21. That makes the band 0.23 eV wide at half its height in the cold, and 0.37 eV at 300 K. The two states' parabolas cross 0.11 eV up, which is the classical barrier to capture without light. Any error in HSE06's gap passes into these energies. Stiff modes rule the phonons' mean energy, and far softer ones the atoms' motion, so that Huang–Rhys factor can't be trusted. In our tests in GaN, this method's emission peaks were 0.15 to 0.9 eV too low.", "That near the valence-band top, and at so high a charge, (+2/+1) may not lie in the gap at all, given the error of the correction for the cell's size. That near the conduction-band bottom, and at so high a charge, (0/−2) may not lie in the gap at all, given the error of the correction for the cell's size.", "At a charge of +3, where it isn't stable, the last carriers may be the band's own, which only so small a cell holds near the defect. The size correction reaches 2.4 eV, so the energy at a charge of +4 is less sure. The level (+2/+1) lies inside r²SCAN's own valence band, and would leave the gap if it moved with that edge to HSE06's. The level (0/−2) lies inside r²SCAN's own conduction band, and would leave the gap if it moved with that edge to HSE06's. Only the nearest neighbours are listed, so longer bonds may be left out."]}, "run_times": {"this_property": ["Our DFT code, r²SCAN single point, 2 runs (8 atoms): 5 s (54 k-points) and 10 s (256 k-points) on 4 vCPUs (AMD EPYC).", "Our DFT code, r²SCAN single point with band energies, 3 runs (8 atoms): from 6 s (5×5×5 k-mesh, bands at 4 k-points) to 8 s (54 k-points, bands at 19 k-points) on 4 vCPUs (AMD EPYC), summing to 21 s.", "Our DFT code, HSE06 single point (8 atoms, 5×5×5 k-mesh): 24 s on 16 vCPUs (AMD EPYC).", "Our DFT code, r²SCAN DFPT Γ-point phonons, permittivity and Born charges with their ground state (8 atoms, 108 k-points, 500-point k-mesh for the density and further k-points of its own for the field's response): 48 s on 16 vCPUs (AMD EPYC).", "pydefect, finite-size charge corrections, 27 runs: 2 s each on 4 vCPUs, summing to 54 s.", "Its runs, timed or not, include those on the perfect crystal, and any on an element, but not those behind its hull of competing phases."]}}